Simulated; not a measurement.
{"formula": "Tl6OSe2", "space_group": "C2/m", "property": "relaxed structure and formation energy", "method": {"name": "r²SCAN+rVV10", "program": "our DFT code", "known_error": "On layered crystals in our tests, it missed measured formation enthalpies by 0.08 eV per atom and volumes by 1.9% on average. Its competing phases and elements may have used any of our builds. Put on one zero, their energies agreed within 0.13 meV per atom in nine of ten, but about one magnetic run in fifty ended in another state."}, "notes": ["A learned potential took the relaxation's first steps, and DFT finished it. No distortion of lower symmetry was looked for, except any that an order of spins or orbitals brings, so the crystal may be unstable against one.", "The values with spin–orbit coupling rest on a further run, with no atom moved. All the others leave it out. In our tests on six compounds, our DFT code and VASP differed by 0.01 eV per atom on average in the coupling's effect on the formation energy. The states at the Fermi level that it has with the coupling are averaged over about 0.1 eV.", "The hull is built from a list of measured and predicted phases of these elements, in the same method. Most of those were relaxed by a learned potential and then loosely by DFT, which in a few left the potential's cell as it was.", "Without spin–orbit coupling, which lowers free atoms of Tl, Pb, Bi and Po, the cohesive energy is too high.", "A label such as Tl1 counts that element's sites, in the structure's order.", "The formation energy is relative to hcp Tl, O₂ molecules and trigonal Se.", "Our list of phases has no other structure of this formula, so none was compared."], "caution": "Some of these results are doubtful; see the notes after them.", "values": {"formation_energy_eV_per_atom": -0.472, "energy_above_hull_meV_per_atom": 38, "cohesive_energy_eV_per_atom": 2.96, "band_gap_eV": 0.07, "gap_is_direct": false, "least_direct_gap_eV": 0.55, "density_g_per_cm3": 9.28, "volume_Å3_per_atom": 27.85, "magnetic_order": "none", "formation_energy_with_spin_orbit_eV_per_atom": -0.402, "band_gap_with_spin_orbit_eV": 0.0, "states_at_fermi_level_with_spin_orbit_per_eV_per_atom": 0.03, "dimensions_of_bonding": 2, "is_polar": false, "nearest_neighbours_Å": {"Tl–O": 2.44, "Tl–Se": 2.97}, "neighbours": {"Tl1": "1 O at 2.44 Å, 2 Se at 3.02 Å and 6 Tl (2 at 3.46, 2 at 3.63 and 2 at 3.67 Å)", "Tl2": "3 Se (2 at 2.97 and 1 at 3.17 Å) and 6 Tl at 3.63 to 3.71 Å", "Tl3": "2 O at 2.69 Å (98° apart), 1 Se at 2.97 Å and 4 Tl (2 at 3.46, 1 at 3.53 and 1 at 3.66 Å)", "O": "6 Tl (2 at 2.44 and 4 at 2.69 Å) [OTl₆ octahedron, uneven bonds, angles 82 to 98°]", "Se": "6 Tl (3 at 2.97, 2 at 3.02 and 1 at 3.17 Å)"}, "lowest_mixture_of_other_formulas": [{"formula": "Tl2Se", "space_group": "P3", "share_of_atoms": 0.667, "formation_energy_eV_per_atom": -0.424, "structure_is_by_analogy": true}, {"formula": "Tl2O", "space_group": "R-3m", "share_of_atoms": 0.333, "formation_energy_eV_per_atom": -0.68, "structure_is_from": "the Materials Project"}], "energy_above_that_mixture_meV_per_atom": 38}, "structure": {"cell": {"a": 13.3, "b": 4.065, "c": 9.444, "beta": 100.95}, "sites": [["Tl", "4i", 0.0402, 0, 0.2632], ["Tl", "4i", 0.3618, 0, 0.4173], ["Tl", "4i", 0.3735, 0, 0.0328], ["O", "2a", 0, 0, 0], ["Se", "4i", 0.2897, 0, 0.718]], "relaxed_in": "r²SCAN+rVV10", "before_relaxation": {"source": "a calculated one from the Alexandria database", "space_group": "C2/m", "cell": {"a": 13.974, "b": 4.205, "c": 9.888, "beta": 103.8}, "sites": [["Tl", "4i", 0.0342, 0, 0.2597], ["Tl", "4i", 0.3523, 0, 0.4074], ["Tl", "4i", 0.3756, 0, 0.0137], ["O", "2a", 0, 0, 0], ["Se", "4i", 0.3012, 0, 0.7051]]}}, "notes_on_the_results": {"notes": ["With a gap as narrow as this crystal's, r²SCAN+rVV10 can put the wrong valley lowest, as it does in Ge.", "Through its 1 O and 2 Se, Tl1 shares edges with 3 Tl, and corners with 9 Tl (Tl–O/Se–Tl 73 to 180°). Through its 3 Se, Tl2 shares edges with 3 Tl, and corners with 9 Tl (Tl–Se–Tl 73 to 157°). Through its 2 O and 1 Se, Tl3 shares edges with 3 Tl, and corners with 9 Tl (Tl–O/Se–Tl 84 to 180°).", "The strongest bonds, judged by their lengths, form layers, and the shortest contact between those is Tl–Tl at 3.63 Å.", "No moments survive from a start with parallel spins.", "The band gap is indirect, from the zone-boundary point k = (0, 0, 0.5) to a point near k = (0.99, 0.42, −0.15). The least direct gap lies at the zone-boundary point k = (0, 0, 0.5). Here k is in the reciprocal axes of the conventional cell.", "With spin–orbit coupling it has no gap, as the valence and conduction bands overlap by at least 0.06 eV.", "In r²SCAN+rVV10, a gap as narrow as this crystal's is often half the real one, or less."]}, "run_times": {"relaxation_and_ground_state": ["The learned potential PET-MAD, first guess at the structure, which DFT may not use (9 atoms): 11 s on 4 vCPUs (AMD EPYC).", "Our DFT code, r²SCAN+rVV10 single point, 4 runs (9 atoms): from 12 s (48 k-points) to 21 s (36 k-points, spin-polarised) on 4 vCPUs (Intel Xeon), summing to 63 s.", "Our DFT code, r²SCAN+rVV10 relaxation, 2 runs (9 atoms): 15 s (80 k-points, 9 steps) and 15 s (162 k-points, 2 steps) on 16 vCPUs (Intel Xeon).", "Our DFT code, r²SCAN+rVV10 single point with band energies, 3 runs (9 atoms, 108 k-points): from 13 s (bands at 140 k-points) to 14 s (bands at 30 k-points) on 16 vCPUs (Intel Xeon), summing to 41 s.", "Our DFT code, r²SCAN+rVV10+SOC single point with band energies (9 atoms, 48 k-points, bands at 11 k-points): 19 s on 16 vCPUs (Intel Xeon).", "Our DFT code, r²SCAN+rVV10+SOC single point with density of states (9 atoms, 96 k-points, 768-point k-mesh for the density of states): 42 s on 16 vCPUs (Intel Xeon).", "Together these used 40 vCPU-minutes."]}}